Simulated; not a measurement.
{"formula": "C8H14N4S", "space_group": "P-1", "property": "relaxed structure and formation energy", "method": {"name": "r²SCAN+rVV10", "program": "dft", "known_error": "On molecular and organic crystals with hydrogen in our tests, none with a Hubbard U, it put 14 formation energies 0.1 eV per atom below their measured enthalpies, and made volumes 5% too small, on average. Its competing phases and elements may have used any of our builds. Put on one zero, their energies agreed within 0.13 meV per atom in nine of ten, but about one magnetic run in fifty ended in another state."}, "notes": ["The hull is built from a list of measured and predicted phases of these elements, in the same method. Most of those were relaxed by a learned potential and then loosely by DFT, which in a few left the potential's cell as it was.", "The formation energy leaves out zero-point energy, which matters with so much hydrogen, and in our tests those of compounds rich in N–H bonds lay 0.06 to 0.19 eV per atom below their measured enthalpies.", "The cohesive energy is relative to free atoms, and not to free molecules.", "An organic compound can lie far above the hull and still keep, since its bonds change only over high barriers.", "The groups are judged by their atoms' distances, and leave out bonds to metals.", "A label such as C1 counts that element's sites, in the structure's order.", "The formation energy is relative to graphite, H₂ molecules, N₂ molecules and orthorhombic S₈.", "Our list of phases has no other structure of this formula, so none was compared.", "In a crystal of molecules, the gap in r²SCAN+rVV10 was typically 35 to 45% narrower than by G₀W₀ in our tests."], "structure": {"cell": {"a": 7.826, "b": 8.036, "c": 9.101, "alpha": 110.23, "beta": 102.81, "gamma": 106.92}, "sites": [["C", "2i", 0.0587, 0.261, 0.0534], ["C", "2i", 0.1048, 0.6941, 0.4568], ["C", "2i", 0.1157, 0.7908, 0.3443], ["C", "2i", 0.1958, 1.0063, 0.4219], ["C", "2i", 0.2637, 0.3576, 0.0839], ["C", "2i", 0.2579, 0.8544, 0.0729], ["C", "2i", 0.3956, 0.408, 0.2576], ["C", "2i", 0.3954, 0.5084, 0.7234], ["H", "2i", 0.0272, 0.7426, 0.5372], ["H", "2i", 0.0387, 0.5374, 0.3848], ["H", "2i", 0.1392, 0.0608, 0.3362], ["H", "2i", 0.1669, 0.0614, 0.5371], ["H", "2i", 0.2504, 0.7385, 0.5412], ["H", "2i", 0.3012, 0.2651, 0.987], ["H", "2i", 0.285, 0.4891, 0.0658], ["H", "2i", 0.3036, 0.943, 0.8878], ["H", "2i", 0.3514, 0.0624, 0.4569], ["H", "2i", 0.3012, 0.4609, 0.5956], ["H", "2i", 0.3649, 0.279, 0.2801], ["H", "2i", 0.3658, 0.5124, 0.3519], ["H", "2i", 0.3602, 0.6156, 0.8091], ["H", "2i", 0.3643, 0.3841, 0.7523], ["N", "2i", 0.0147, 0.8102, 0.8546], ["N", "2i", 0.0544, 0.6767, 0.1866], ["N", "2i", 0.0843, 0.768, 0.0834], ["N", "2i", 0.2081, 0.8798, 0.9339], ["S", "2i", 0.4765, 0.9054, 0.2002]], "relaxed_in": "r²SCAN+rVV10", "before_relaxation": {"source": "a measured one from the Crystallography Open Database", "space_group": "P-1", "cell": {"a": 8.087, "b": 8.425, "c": 9.427, "alpha": 108.39, "beta": 103.64, "gamma": 109}, "sites": [["C", "2i", 0.0458, 0.2598, 0.0506], ["C", "2i", 0.1015, 0.6931, 0.4421], ["C", "2i", 0.1173, 0.7838, 0.33], ["C", "2i", 0.1909, 0.9896, 0.3999], ["C", "2i", 0.2497, 0.3521, 0.0796], ["C", "2i", 0.2663, 0.8469, 0.069], ["C", "2i", 0.3811, 0.3907, 0.2422], ["C", "2i", 0.4134, 0.5185, 0.7308], ["H", "2i", 0.026, 0.731, 0.501], ["H", "2i", 0.052, 0.564, 0.388], ["H", "2i", 0.143, 0.037, 0.33], ["H", "2i", 0.172, 0.04, 0.498], ["H", "2i", 0.221, 0.734, 0.52], ["H", "2i", 0.272, 0.277, 0.995], ["H", "2i", 0.275, 0.465, 0.071], ["H", "2i", 0.294, 0.928, 0.896], ["H", "2i", 0.32, 0.04, 0.427], ["H", "2i", 0.33, 0.5, 0.624], ["H", "2i", 0.355, 0.286, 0.259], ["H", "2i", 0.361, 0.467, 0.33], ["H", "2i", 0.384, 0.591, 0.803], ["H", "2i", 0.385, 0.402, 0.749], ["N", "2i", 0.025, 0.8108, 0.8607], ["N", "2i", 0.0658, 0.6732, 0.1822], ["N", "2i", 0.0959, 0.7633, 0.0796], ["N", "2i", 0.2177, 0.8751, 0.9371], ["S", "2i", 0.4823, 0.8967, 0.1931]]}}, "values": {"formation_energy_eV_per_atom": -0.066, "energy_above_hull_meV_per_atom": 195, "cohesive_energy_eV_per_atom": 4.39, "band_gap_eV": 3.56, "gap_is_direct": false, "least_direct_gap_eV": 3.57, "density_g_per_cm3": 1.37, "volume_Å3_per_atom": 8.88, "magnetic_order": "none", "covalent_groups_of_non_metals_per_formula_unit": {"C8H14N4S": 1}, "dimensions_of_bonding": 0, "is_polar": false, "nearest_neighbours_Å": {"H–N": 1.03, "C–H": 1.09, "C–N": 1.29, "C–S": 1.68}, "neighbours": {"C1": "2 N at 1.31 and 1.37 Å and 1 C at 1.48 Å", "C2, C4 and C8": "3 H at 1.09 to 1.10 Å and 1 C at 1.49 to 1.52 Å", "C3": "1 N at 1.29 Å and 2 C at 1.49 Å", "C5 and C7": "2 H at 1.09 to 1.10 Å (106 to 107° apart) and 2 C at 1.48 to 1.52 Å (C–C–C 111 to 114°)", "C6": "2 N at 1.34 and 1.38 Å (103° apart) and 1 S at 1.68 Å", "H1, H2, H3, H4, H5, H6, H7, H9, H10, H11, H12, H13 and H14": "1 C at 1.09 to 1.10 Å", "H8": "1 N at 1.03 Å, facing 1 S at 2.27 Å (N–H···S 177°)", "N1 and N2": "1 C at 1.29 to 1.31 Å and 1 N at 1.37 to 1.40 Å (C–N–N 104 to 115°)", "N3": "2 C at 1.37 and 1.38 Å and 1 N at 1.40 Å", "N4": "1 H at 1.03 Å, 1 C at 1.34 Å and 1 N at 1.37 Å (C–N–N 114°)", "S": "1 C at 1.68 Å"}, "lowest_mixture_of_other_formulas": [{"formula": "(NH4)2S", "space_group": "Fm-3m", "share_of_atoms": 0.407, "formation_energy_eV_per_atom": -0.377, "structure_is_from": "OQMD"}, {"formula": "NH3", "space_group": "P2_13", "share_of_atoms": 0.296, "formation_energy_eV_per_atom": -0.365, "structure_is_from": "the Materials Project"}, {"formula": "C", "share_of_atoms": 0.296}], "energy_above_that_mixture_meV_per_atom": 195}, "measured": ["Measured at 296 K: a = 8.087 Å, b = 8.425 Å, c = 9.427 Å, α = 108.39°, β = 103.64° and γ = 109.00° (McCarrick et al., Acta Crystallographica C, 1999; COD 2009247). The relaxed volume is 10.2% smaller. In the measured cell, the relaxed fractional coordinates put every atom but H within 0.20 Å of its measured place, and every H within 0.38 Å. A measured place of H is often rough, above all where it was found with X-rays, which hardly see H and put it too near the atom that it is bonded to."], "notes_on_the_results": {"notes": ["DFT reaches this structure both by itself and after a learned potential has taken the relaxation's first steps. No distortion of lower symmetry was looked for, except any that an order of spins or orbitals brings, so the crystal may be unstable against one.", "Its volume ends 10% smaller than in the measured structure from which it began. The calculation leaves out thermal and zero-point expansion.", "The strongest bonds, judged by their lengths, form separate C₈H₁₄N₄S groups, and the shortest contact between those is H–S at 2.27 Å. Between atoms other than H it is C–N at 3.15 Å.", "No moments survive from a start with parallel spins.", "The band gap is indirect, from the zone-boundary point k = (0.5, 0, −0.5) to a point near k = (0.39, 0.2, −0.31). At their nearest, the two edges' k-points lie 0.26 Å⁻¹ apart. The least direct gap lies at a point near k = (0.46, 0.1, −0.26). Here k is in the reciprocal axes of the conventional cell."]}, "run_times": {"relaxation_and_ground_state": ["The learned potential PET-MAD, first guess at the structure, which DFT may not use (54 atoms): 49 s on 4 vCPUs (AMD EPYC).", "r²SCAN+rVV10 single point, 2 runs (54 atoms, 3×3×3 k-mesh, spin-polarised): 14 s each on 16 vCPUs (AMD EPYC).", "r²SCAN+rVV10 relaxation, 5 runs (54 atoms): from 10 s (18 k-points, 2 steps) to 35 s (3×3×3 k-mesh, 14 steps) on 16 vCPUs (AMD EPYC), summing to 89 s.", "r²SCAN+rVV10 single point with band energies, 3 runs (54 atoms, 3×3×3 k-mesh): from 9 s (bands at 15 k-points) to 23 s (bands at 93 k-points) on 16 vCPUs (AMD EPYC), summing to 48 s.", "Together these used 47 vCPU-minutes."]}}